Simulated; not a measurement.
{"formula": "HfFe4P2", "space_group": "P4_2/mnm", "property": "plasma frequency and Fermi velocity", "method": {"name": "r²SCAN", "program": "The DFT code and BoltzTraP2 26.3.1", "known_error": "In our tests on 28 metals, its plasma frequencies missed the measured ones by 13% in the median and were mostly too high, most of all in the magnets Fe and FeSn, at 1.7 and 2.6 times the measured."}, "notes": ["BoltzTraP2 interpolated the bands from 1890 irreducible k-points. The sums over the Fermi surface are at 300 K, without spin–orbit coupling. The plasma frequency is Drude's, unscreened. All electrons are taken to have one mean free path λ, which isn't calculated. Correlations that make electrons heavier are left out.", "These are the figures of the magnetic order that is given, and can change much with that order.", "The remaining notes are on the crystal's structure and ground state.", "r²SCAN puts the magnetic metals Cr, Fe and Co too low in energy beside many of their compounds, so one that has been made can seem unstable, most of all where that element is among its competing phases.", "r²SCAN can give a metal moments that are too large, or that the real one lacks, and can choose the wrong order."], "structure": {"cell": {"a": 6.994, "c": 3.621}, "sites": [["Hf", "2a", 0, 0, 0], ["Fe", "8i", 0.1609, 0.5897, 0], ["P", "4f", 0.2899, 0.2899, 0]], "relaxed_in": "r²SCAN", "starting_structure": "a calculated one, made by putting other elements into a structure from the Materials Project or the Crystallography Open Database and relaxing it with the learned potential PET-OMat"}, "values": {"plasma_frequency_eV": 3.26, "rms_fermi_velocity_1e5_m_per_s": 3.05, "resistivity_times_mean_free_path_1e-16_ohm_m2": 16.4, "lowest_plasma_frequency_eV": 2.97, "highest_plasma_frequency_eV": 3.77, "resistivity_times_mean_free_path_along_best_axis_1e-16_ohm_m2": 13.0, "resistivity_times_mean_free_path_along_worst_axis_1e-16_ohm_m2": 18.9, "spin_polarisation_of_current_percent": 25}, "ground_state": {"method": "r²SCAN", "program": "dft", "energy_above_hull_meV_per_atom": 7, "magnetic_order": "ferromagnetic"}, "notes_on_the_results": {"notes": ["The plasma frequency is 2.97 eV in the ab plane and 3.77 along c, with a root mean square of 3.26.", "The resistivity times λ is 18.9 × 10⁻¹⁶ Ω m² in the ab plane and 13.0 along c, with a harmonic mean of 16.4.", "The mean plasma frequency is 2.57 eV for the majority spin and 2.00 eV for the minority spin, which add in squares. In these sums the two spins have 0.16 and 0.40 states per eV and atom, with root-mean-square velocities of 4.50 and 2.21 × 10⁵ m/s. With one relaxation time, the current's spin polarisation is 25%, in favour of the majority spin."]}, "run_times": {"this_property": ["r²SCAN single point with band energies, 14 runs (14 atoms, 504 k-points, spin-polarised): from 21 s (bands at 54 k-points) to 42 s (bands at 320 k-points) on 16 vCPUs (AMD EPYC), summing to 8.3 min.", "BoltzTraP2, band interpolation and Boltzmann transport, 5 runs (14 atoms, 17 bands): from 6 s (54 irreducible k-points) to 37 s (1,890 irreducible k-points) on 4 vCPUs (AMD EPYC), summing to 67 s.", "Together these used 2.3 vCPU-hours."]}}